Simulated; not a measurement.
{"formula": "Sr3CuFe2O9", "space_group": "P-3m1", "property": "magnetic ground state among collinear orders", "method": {"name": "r²SCAN+U (U = 2.5 eV on Fe)", "program": "dft", "known_error": "On oxides and halides with a U in our tests, it told rightly whether a magnet has a net moment or is an antiferromagnet in 158 of 184, missed measured ordered moments by 0.3 μB on average, and gave an order to 10 of 11 that really have none. Its competing phases and elements may have used any of our builds. Put on one zero, their energies agreed within 0.13 meV per atom in nine of ten, but about one magnetic run in fifty ended in another state."}, "notes": ["The moments are spins alone, and a site's is that within a sphere whose radius is about 0.4 of its atom's shortest bond.", "A label such as O2 counts that element's sites, in the structure's order.", "r²SCAN binds monovalent Cu in oxides too weakly against divalent Cu and the metal, by about 0.1 eV for each Cu atom in our test against measurement. So it makes Cu₂O unstable against CuO and Cu, though the real one is stable."], "caution": "Some of these results are doubtful; see the notes after them.", "structure": {"cell": {"a": 5.428, "c": 6.637}, "sites": [["Sr", "1a", 0, 0, 0], ["Sr", "2d", "1/3", "2/3", 0.3345], ["Cu", "1b", 0, 0, 0.5], ["Fe", "2d", "1/3", "2/3", 0.8298], ["O", "3e", 0.5, 0, 0], ["O", "6i", 0.1676, 0.8324, 0.67]], "relaxed_in": "r²SCAN+U (U = 2.5 eV on Fe)", "starting_structure": "a calculated one from the Alexandria database"}, "values": {"magnetic_order": "antiferromagnetic", "kind_of_order_is_decided_in_this_method": true, "net_moment_μB_per_formula_unit": 0.0, "site_moments_μB": {"Fe": [3.3, -3.3], "O2": [0.06, -0.06]}, "list_of_orders": [{"order": "the ground state's order (spins opposed in none of the Fe–Fe pairs at 3.88 Å, all at 5.41 Å and none at 5.44 Å)", "energy_meV_per_magnetic_atom": -44}, {"order": "spins opposed in 1/3 of the Fe–Fe pairs at 3.88 Å, 2/3 at 5.41 Å and 2/3 at 5.44 Å", "energy_meV_per_magnetic_atom": -5.2}, {"order": "parallel spins on Fe with Cu opposed", "energy_meV_per_magnetic_atom": 0}, {"order": "spins opposed in 1/6 of the Fe–Fe pairs at 3.88 Å, 1/3 at 5.41 Å and 1/3 at 5.44 Å", "energy_meV_per_magnetic_atom": 17.5}, {"order": "spins opposed in all of the Fe–Fe pairs at 3.88 Å, all at 5.41 Å and none at 5.44 Å", "energy_meV_per_magnetic_atom": 92}]}, "ground_state": {"method": "r²SCAN+U", "program": "dft", "energy_above_hull_meV_per_atom": 48}, "notes_on_the_results": {"notes": ["By their coarse meshes of k-points, the list's energies can be several meV off.", "Spins are parallel out to 3.86 Å, and opposed in all of the Fe–Fe pairs at 5.38 Å and in none at 5.43 Å. The spins form (001) layers 2.3 to 4.4 Å apart, two up and two down. The pairs that O bridges at over 140° are Fe–O–Fe at 3.86 Å (180°), all parallel.", "This is the lowest state found from 16 collinear starts. The list's distances and energies, per Fe, are from rougher runs with fewer k-points, on the structure relaxed from parallel spins. With the two compared states relaxed and with the full k-points, this state lies 70 meV per Fe below the state whose large Fe spins are parallel. The list leaves out further states, from +59 up.", "The electrons with a U may settle in several states, and this is the lowest that a search found in this cell.", "The crystal comes out as a metal with its U, which suits insulators: a U favours moments, and an order of charges or orbitals that would open a gap can be missed."]}}